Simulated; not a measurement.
{"formula": "Br2F5", "space_group": "P-1", "property": "band gap", "method": {"name": "HSE06, without phonons or spin–orbit coupling, but for the values that name the coupling", "program": "dft", "known_error": ""}, "notes": ["HSE06's band edges were sought on its k-mesh, at points where the ground state's bands lie at or near their edges, and where its own levels pointed to a narrower gap. So a place that symmetry doesn't fix is usually taken from those bands, and is only rough.", "Coordinates of k are in the reciprocal axes of the conventional cell."], "values": {"band_gap_eV": 2.47, "gap_type": "indirect, but nearly direct", "valence_top_at": "near k = (−0.2, 0.2, 0.13)", "conduction_bottom_at": "zone-boundary point k = (0.5, −0.5, 0.5)", "least_direct_gap_eV": 2.49, "least_direct_gap_at": "zone-boundary point k = (0.5, −0.5, 0)", "band_gap_with_spin_orbit_eV": 2.46}, "structure": {"cell": {"a": 5.085, "b": 6.38, "c": 8.076, "alpha": 114.23, "beta": 91.64, "gamma": 98.35}, "sites": [["Br", "2i", 0.2359, 0.1785, 0.2788], ["Br", "2i", 0.2765, 0.386, 0.9097], ["F", "2i", 0.1691, 0.8505, 0.226], ["F", "2i", 0.1527, 0.2239, 0.4985], ["F", "2i", 0.2334, 0.6171, 0.8397], ["F", "2i", 0.2989, 0.4927, 0.3521], ["F", "2i", 0.3206, 0.1371, -0.0176]], "relaxed_in": "r²SCAN+rVV10", "starting_structure": "a calculated one from the Alexandria database"}, "ground_state": {"method": "r²SCAN+rVV10", "program": "dft", "energy_above_hull_meV_per_atom": 44, "band_gap_eV": 1.51, "magnetic_order": "none"}, "notes_on_the_results": {"notes": ["The gap with spin–orbit coupling is HSE06's, less the 0.01 eV that the coupling takes from the gap in r²SCAN on this structure."]}, "run_times": {"this_property": ["HSE06 single point with band energies (14 atoms, 45 k-points, bands at 8 k-points): 23 s on 16 vCPUs (Intel Xeon).", "r²SCAN single point (14 atoms, 45 k-points): 13 s on 4 vCPUs (Intel Xeon).", "r²SCAN single point (14 atoms, 192 k-points): 10 s on 16 vCPUs (Intel Xeon).", "r²SCAN single point with band energies, 2 runs (14 atoms, 45 k-points): 11 s (bands at 45 k-points) and 13 s (bands at 155 k-points) on 16 vCPUs (Intel Xeon).", "r²SCAN single point with band energies (14 atoms, 45 k-points, bands at 30 k-points): 12 s on 4 vCPUs (Intel Xeon).", "r²SCAN+SOC single point with band energies (14 atoms, 45 k-points, with a search for the band edges over many further k-points): 15 s on 16 vCPUs (Intel Xeon).", "Together these used 21 vCPU-minutes.", "Of these, the runs added for a study of the band edges with spin–orbit coupling (methods run: r²SCAN, r²SCAN+SOC) used 15 vCPU-minutes.", "A calculation may also rest on runs that weren't added for it."]}}